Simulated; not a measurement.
{"formula": "Sr2Ag2SbP", "space_group": "P-6m2", "property": "surface energy and work function", "of": {"face": "(1 1 -2 4)", "termination": "Sr2Ag2SbP, with Sr2Ag2SbP at 1.55 Å beneath it as cut"}, "method": {"name": "r²SCAN+rVV10 on a slab", "program": "dft", "known_error": "In our r²SCAN tests, work functions were 0.2 eV too low on average and up to 0.7 (37 faces of 16 crystals), and five elements' mean surface energies within 21% of measurement; compounds' are untested."}, "notes": ["The surface stress is rough: in our test on one face of a metal, it went from 0.8 to 1.9 N/m with the mesh and the thickness.", "The slab is bare and stoichiometric. A learned potential (PET-OMat) chose its cut and starting positions, from which r²SCAN+rVV10 relaxed it. A reconstruction may have been missed, and no other thickness was tried.", "The values leave out spin–orbit coupling."], "caution": "Some of these results are doubtful; see the notes after them.", "structure": {"cell": {"a": 4.598, "c": 8.387}, "sites": [["Sr", "2g", 0, 0, 0.2377], ["Ag", "1c", "1/3", "2/3", 0], ["Ag", "1f", "2/3", "1/3", 0.5], ["Sb", "1d", "1/3", "2/3", 0.5], ["P", "1e", "2/3", "1/3", 0]], "relaxed_in": "r²SCAN+rVV10", "starting_structure": "a calculated one from the Open Quantum Materials Database", "slab": {"atoms": 42, "thickness_A": 10.8, "surface_cell": {"a": 7.96, "b": 12.45, "gamma": 90.0}}}, "values": {"surface_energy_J_per_m2": 0.82, "work_function_eV": null, "tensile_surface_stress_averaged_over_directions_N_per_m": 0.6, "outer_atoms_move_out_from_slab_middle_A": {"Sr": {"least": -0.18, "greatest": 0.01}, "Ag": {"least": -0.61, "greatest": -0.02}, "P": -0.34, "Sb": 0.45}}, "ground_state": {"method": "r²SCAN+rVV10", "program": "dft", "energy_above_hull_meV_per_atom": 41, "magnetic_order": "none"}, "notes_on_the_results": {"notes": ["Those differ slightly, which adds to the error of any difference between the runs, and can by itself fail a check.", "The crystal has next to no gap, but the slab has one of 0.49 eV, and its Fermi level is taken at the middle of that. So its levels are unreliable, and aren't given as values.", "The cut breaks 12.1 Sr–Ag (3.32 to 3.45 Å), 6.1 Sr–P (3.32 Å), 6.1 Sr–Sb (3.45 Å), 2.0 Ag–P (2.65 Å) and 2.0 Ag–Sb (2.65 Å) bonds per nm², for the two new faces together.", "The remaining notes are on the crystal's structure and ground state.", "The crystal's relaxation began in space group P3m1 with 6 atoms in the primitive cell, and ended within 0.03 Å of the higher symmetry of space group P-6m2.", "The ground state's bands, in r²SCAN+rVV10, touch or overlap only slightly, and that functional can close a real gap."]}, "run_times": {"this_property": ["The learned potential PET-OMat, first guess at the structure, which DFT may not use (6 atoms): 12 s on 4 vCPUs (AMD EPYC).", "The learned potential PET-OMat, screening and relaxations of candidate slabs, 3 runs (at most 112 atoms): from 22 s (1 face) to 3.6 min (13 faces) on 16 vCPUs (AMD EPYC), summing to 5.1 min.", "r²SCAN+rVV10 relaxation in a fixed cell, 2 runs (cell with vacuum, 5 steps): 54 s (24 atoms, 40 k-points) and 86 s (42 atoms, 15 k-points) on 16 vCPUs (AMD EPYC).", "r²SCAN+rVV10 single point, 5 runs: from 34 s (6 atoms, 1,428 k-points) to 2.1 min (42 atoms, 35 k-points, cell with vacuum) on 16 vCPUs (AMD EPYC), summing to 5.0 min.", "r²SCAN+rVV10 single point with band energies, 2 runs (cell with vacuum): 81 s (24 atoms, 84 k-points, bands at 22 k-points) and 2.6 min (42 atoms, 35 k-points, bands at 17 k-points) on 16 vCPUs (AMD EPYC).", "r²SCAN+rVV10 relaxation in a fixed cell (24 atoms, 40 k-points, cell with vacuum, 6 steps): 8.7 min on 16 vCPUs (Intel Xeon).", "r²SCAN+rVV10 single point (24 atoms, 84 k-points, cell with vacuum): 2.8 min on 16 vCPUs (Intel Xeon).", "Together these used 7.5 vCPU-hours.", "These runs were for 3 cuts of its faces together."]}}